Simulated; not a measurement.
{"formula": "HfAs2O7", "space_group": "P2_1/c", "property": "electric field gradients and quadrupole couplings", "method": {"name": "r²SCAN", "program": "dft", "known_error": "In our tests on 74 crystals, 83 quadrupole couplings of various elements lay typically 10% from the measured ones, and within 25% four times in five, though small ones can be far off."}, "notes": ["The gradients are for atoms at rest. Vzz is the tensor's principal value of largest size. A coupling is the size of eQVzz/h, for the isotope's tabulated quadrupole moment Q (Stone, IAEA, INDC(NDS)-0833, 2021). A site's number counts its element's sites in the structure's order.", "Spin–orbit coupling is left out, which can move the gradients at and beside Hf. In our tests it moved some heavy elements' by next to nothing, and Bi's in Bi₂Se₃ by over half.", "The remaining notes are on the crystal's structure and ground state.", "The gap in r²SCAN is typically 20 to 30% too narrow, by our tests."], "structure": {"cell": {"a": 5.423, "b": 13.27, "c": 10.186, "beta": 121.48}, "sites": [["Hf", "4e", 0.1314, 0.1531, 0.345], ["As", "4e", 0.2828, 0.6865, 0.5653], ["As", "4e", 0.3901, 0.0204, 0.69], ["O", "4e", 0.0191, 0.6768, 0.3828], ["O", "4e", 0.1395, 0.5282, 0.2186], ["O", "4e", 0.1822, 0.7457, 0.1666], ["O", "4e", 0.2676, 0.1197, 0.5729], ["O", "4e", 0.3294, 0.5623, 0.6314], ["O", "4e", 0.4036, 0.2233, 0.9112], ["O", "4e", 0.4621, 0.0665, 0.3649]], "relaxed_in": "r²SCAN", "starting_structure": "a guess, made by putting other elements into another crystal's structure, and relaxing or resizing it with learned potentials"}, "values": {"sites": {"Hf": {"Vzz_1e21_V_per_m2": 3.46, "asymmetry": 0.61, "isotope": "177Hf", "quadrupole_coupling_size_MHz": 282, "highest_NQR_line_MHz": 58.1}, "As1": {"Vzz_1e21_V_per_m2": 9.4, "asymmetry": 0.08, "Vzz_axis": "towards a neighbouring O", "isotope": "75As", "quadrupole_coupling_size_MHz": 70.7, "highest_NQR_line_MHz": 35.4}, "As2": {"Vzz_1e21_V_per_m2": 9.19, "asymmetry": 0.25, "Vzz_axis": "towards a neighbouring O", "isotope": "75As", "quadrupole_coupling_size_MHz": 69.1, "highest_NQR_line_MHz": 34.9}, "O1": {"Vzz_1e21_V_per_m2": 13.7, "asymmetry": 0.02, "isotope": "17O", "quadrupole_coupling_size_MHz": 8.45, "highest_NQR_line_MHz": 2.54}, "O2": {"Vzz_1e21_V_per_m2": 13.6, "asymmetry": 0.07, "isotope": "17O", "quadrupole_coupling_size_MHz": 8.44, "highest_NQR_line_MHz": 2.53}, "O3": {"Vzz_1e21_V_per_m2": 13.5, "asymmetry": 0.06, "isotope": "17O", "quadrupole_coupling_size_MHz": 8.37, "highest_NQR_line_MHz": 2.51}, "O4": {"Vzz_1e21_V_per_m2": 13.5, "asymmetry": 0.13, "isotope": "17O", "quadrupole_coupling_size_MHz": 8.36, "highest_NQR_line_MHz": 2.5}, "O5": {"Vzz_1e21_V_per_m2": 14.8, "asymmetry": 0.71, "isotope": "17O", "quadrupole_coupling_size_MHz": 9.14, "highest_NQR_line_MHz": 2.54}, "O6": {"Vzz_1e21_V_per_m2": 13.6, "asymmetry": 0.05, "isotope": "17O", "quadrupole_coupling_size_MHz": 8.42, "highest_NQR_line_MHz": 2.52}, "O7": {"Vzz_1e21_V_per_m2": 13.5, "asymmetry": 0.09, "isotope": "17O", "quadrupole_coupling_size_MHz": 8.39, "highest_NQR_line_MHz": 2.51}}}, "ground_state": {"method": "r²SCAN", "program": "dft", "energy_above_hull_meV_per_atom": 0, "magnetic_order": "none"}, "notes_on_the_results": {"notes": ["By Löwdin's projections, As1's p orbital along the axis of Vzz holds 0.64 electrons, and the two across it 0.64 each on average; As2's p orbital along the axis of Vzz holds 0.65 electrons, and the two across it 0.64 each on average. These counts move charge from anions to cations, so they compare only between sites with like neighbours, and to about 0.03 electron. In our tests an imbalance of under 0.2 electron followed the gradient poorly."]}, "run_times": {"this_property": ["r²SCAN single point with electric field gradients (40 atoms, 60 k-points): 28 s on 16 vCPUs (AMD EPYC).", "r²SCAN single point (40 atoms, 60 k-points): 36 s on 16 vCPUs (AMD EPYC).", "Together these used 17 vCPU-minutes."]}}